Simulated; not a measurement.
{"formula": "CdZnSe2", "space_group": "P-4m2", "property": "point defect", "of": {"defect": "N on Se's site"}, "method": {"name": "HSE06 supercell at one k-point, with the atoms held where r²SCAN+rVV10 left them after a search in PBEsol, and corrected for its size", "program": "VASP 6.6.1, with our DFT code for the band gap and the permittivities, and pydefect 0.10.1 for the correction", "known_error": "Only two deep acceptors' levels were checked, which were 0.06 and 0.13 eV deeper than measured; it binds localised holes less deeply than our study in r²SCAN, by up to 2 eV in the widest gaps."}, "notes": ["Charges from +3 to −1 were calculated, in a supercell of 48 atoms whose images lie 11.0 Å apart. There, at one mean-value k-point, away from Γ, VASP relaxed 13 defect structures with PBEsol, and then, with r²SCAN+rVV10, the best at each charge that the defect held. A relaxation stops, often at its first step in the second functional, once it is predicted to gain under 4 meV more in the first or 8 meV in the second, and that gain is counted. One that runs out of steps may have up to 50 meV left. The size correction (after Kumagai and Oba) uses a static permittivity of 9.6 to 9.8 by axis.", "Only the nearest neighbours are listed, so longer bonds may be left out.", "The remaining notes are on the crystal's structure and ground state.", "The gap in r²SCAN+rVV10 is typically 20 to 30% too narrow, by our tests."], "values": {"host_band_gap_eV": 1.84, "stable_charges": [0, -1], "further_charges_may_be_stable": true, "transition_levels": [{"charges": "0/-1", "above_valence_band_eV": 0.14, "below_conduction_band_eV": 1.7}]}, "structure": {"cell": {"a": 4.125, "c": 5.939}, "sites": [["Cd", "1a", 0, 0, 0], ["Zn", "1c", 0.5, 0.5, 0.5], ["Se", "2g", 0, 0.5, 0.2739]], "relaxed_in": "r²SCAN+rVV10", "starting_structure": "a calculated one from the Materials Project"}, "ground_state": {"method": "r²SCAN+rVV10", "program": "our DFT code", "energy_above_hull_meV_per_atom": 14, "magnetic_order": "none"}, "notes_on_the_results": {"notes": ["VASP then ran HSE06 on three of the defect's structures and on the perfect cell, with the atoms held. Those are the states that were stable in r²SCAN or might become so, and the hybrid hasn't tested any other charge. The valence-band top is the perfect cell's highest level, moved by r²SCAN's step from its k-point to the true top, and the gap of 1.8 eV is HSE06's by our DFT code.", "As the Fermi level rises through the gap, the defect's charge goes from 0 to −1. (0/−1) lies 0.14 eV above the valence-band top and 1.70 eV below the conduction-band bottom. No positive state was found to be stable in the gap (but no starting structure put a second hole into the first one's distortion).", "Counting from the valence-band top, the study from r²SCAN+rVV10's energies, in the same gap, has (0/−1) at 0.23 eV. That study's energy at a charge of 0 isn't plain r²SCAN's, whose self-interaction tends to spread a carrier. The trapped hole's energy is taken from its orbital, as calculated in the same structure without that carrier.", "At a charge of −1, it has 2 Zn at 1.95 Å and 2 Cd at 2.19 Å, where Se had 2 Zn at 2.46 Å and 2 Cd at 2.63 Å. At a charge of 0, with one unpaired electron and 52% of the atoms' spin on one N, it has 2 Zn at 1.97 Å and 2 Cd at 2.25 to 2.29 Å, where Se had 2 Zn at 2.46 Å and 2 Cd at 2.63 Å.", "The remaining notes are on the crystal's structure and ground state.", "Another structure of this formula, one built by analogy in space group I-42d, lies 10 meV per atom below the crystal."]}, "run_times": {"this_property": ["Our DFT code, r²SCAN single point, 2 runs (4 atoms): 8 s (96 k-points) and 8 s (392 k-points) on 4 vCPUs (AMD EPYC).", "Our DFT code, r²SCAN single point with band energies, 3 runs (4 atoms): from 6 s (96 k-points, bands at 3 k-points) to 13 s (245 k-points, bands at 4 k-points) on 4 vCPUs, summing to 28 s.", "Our DFT code, HSE06 single point (4 atoms, 245 k-points): 20 s on 16 vCPUs (AMD EPYC).", "Our DFT code, r²SCAN DFPT Γ-point phonons, permittivity and Born charges with their ground state (4 atoms, 216 k-points, 1,000-point k-mesh for the density and further k-points of its own for the field's response): 3.3 min on 4 vCPUs (Intel Xeon).", "pydefect, finite-size charge corrections, 22 runs: 2 to 4 s each on 4 vCPUs, summing to 60 s.", "Its runs, timed or not, include those on the perfect crystal, and the semilocal search for the defect's structures."]}}